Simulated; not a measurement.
{"formula": "Cs2RbPu3F12", "space_group": "R-3m", "property": "relaxed structure and formation energy", "method": {"name": "r²SCAN+U (U = 1 eV on Pu)", "program": "dft", "known_error": "On 18 oxides and halides of Np and Pu in our tests, each left out of the fit of its elements' energies, it missed measured formation enthalpies by 0.04 eV per atom on average, but, partly against estimated enthalpies, it put some halides 0.05 to 0.27 too low."}, "notes": ["A learned potential took the relaxation's first steps, and DFT finished it. No distortion of lower symmetry was looked for, except any that an order of spins or orbitals brings, so the crystal may be unstable against one.", "The values with spin–orbit coupling rest on a further run, with no atom moved and the spins started along c. All the others leave it out.", "The hull is built from a list of measured and predicted phases of these elements, in the same method. Most of those were relaxed by a learned potential and then loosely by DFT, which in a few left the potential's cell as it was.", "The energies of the metals with a U, and of O₂, F₂ and Cl₂, each have a shift that is fitted to measured formation enthalpies.", "The density takes Pu's mass number as 244.", "A label such as F1 counts that element's sites, in the structure's order.", "The formation energy is relative to bcc Cs, bcc Rb, Pu's fitted energy and F₂'s fitted energy.", "Our list of phases has no other structure of this formula, so none was compared.", "The moments on plutonium are the spins alone, without the orbital moment, which opposes the spin and is usually as large or larger. The real moments on plutonium, and their order, may be quite different, or they may vanish. With five 5f electrons plutonium's real moment is about 1 μB at most, and with six it is zero, so a larger spin here doesn't mean a larger real moment.", "Plutonium has no stable isotope, so this crystal is radioactive.", "The formation energy isn't corrected for spin–orbit coupling.", "In our tests on NpO₂ and PuO₂, the gap in r²SCAN+U was 0.9 to 1.4 eV too narrow (against the measured gaps in McCleskey et al., J. Appl. Phys. 113, 013515, 2013).", "With spin–orbit coupling a gap in r²SCAN+U is usually too narrow, so it needn't be nearer the real one than the gap without.", "r²SCAN+U can choose the wrong magnetic order, or give one to a crystal that really has none."], "caution": "Some of these results are doubtful; see the notes after them.", "structure": {"cell": {"a": 8.783, "c": 19.524}, "sites": [["Cs", "6c", 0, 0, 0.3738], ["Rb", "3a", 0, 0, 0], ["Pu", "9d", 0.5, 0, 0.5], ["F", "18h", 0.1218, 0.8782, 0.1416], ["F", "18h", 0.144, 0.856, 0.7212]], "relaxed_in": "r²SCAN+U (U = 1 eV on Pu)", "before_relaxation": {"source": "a calculated one from the Alexandria database", "space_group": "R-3m", "cell": {"a": 8.865, "c": 19.795}, "sites": [["Cs", "6c", 0, 0, 0.3699], ["Rb", "3a", 0, 0, 0], ["Pu", "9d", 0.5, 0, 0.5], ["F", "18h", 0.1227, 0.8773, 0.1495], ["F", "18h", 0.1479, 0.8521, 0.7222]]}}, "values": {"formation_energy_eV_per_atom": -3.669, "energy_above_hull_meV_per_atom": 134, "band_gap_eV": 2.0, "gap_is_direct": false, "least_direct_gap_eV": 2.02, "density_g_per_cm3": 5.01, "volume_Å3_per_atom": 24.16, "magnetic_order": "ferromagnetic", "kind_of_order_is_decided_in_this_method": false, "net_moment_μB_per_formula_unit": 15.0, "band_gap_with_spin_orbit_eV": 1.57, "dimensions_of_bonding": 3, "is_polar": false, "nearest_neighbours_Å": {"Pu–F": 2.22, "Cs–F": 2.87, "Rb–F": 3.07}, "neighbours": {"Cs": "6 F (3 at 2.87 and 3 at 3.77 Å) [9 more F at 4.37 to 4.41 Å]", "Rb": "12 F (6 at 3.07 and 6 at 3.33 Å) [distorted RbF₁₂ icosahedron]", "Pu": "6 F (2 at 2.22 and 4 at 2.32 Å) [PuF₆ octahedron, angles 84 to 96°]", "F1": "2 Pu at 2.32 Å (142° apart), 1 Rb at 3.33 Å and 1 Cs at 3.77 Å", "F2": "1 Pu at 2.22 Å, 1 Cs at 2.87 Å and 1 Rb at 3.07 Å"}, "lowest_mixture_of_other_formulas": [{"formula": "Cs2PuF5", "space_group": "Pnma", "share_of_atoms": 0.444, "formation_energy_eV_per_atom": -3.586, "structure_is_from": "Alexandria"}, {"formula": "RbPuF4", "space_group": "Pnma", "share_of_atoms": 0.333, "formation_energy_eV_per_atom": -3.809, "structure_is_by_analogy": true}, {"formula": "PuF3", "space_group": "P6_3cm", "share_of_atoms": 0.222, "formation_energy_eV_per_atom": -4.229, "structure_is_by_analogy": true}], "energy_above_that_mixture_meV_per_atom": 134}, "notes_on_the_results": {"notes": ["Through its 6 F, Pu shares corners with 4 Pu (Pu–F–Pu 142°). That count leaves out Cs and Rb.", "The magnetic order is undecided, since the lowest states are too close to rank with confidence.", "An order of the f orbitals shifts atoms by up to 0.02 Å, which is averaged out in the structure that is given. Before that averaging, Pu has 6 F (2 at 2.22, 2 at 2.30 and 2 at 2.34 Å).", "Occupations of the f shells' natural orbitals, out of 1 for each spin, with U = 1 eV on Pu: Pu, majority 1.00, 0.99 × 4, 0.08, 0.05 and minority 0.06, 0.04, 0.03, 0.02 × 2, 0.01, 0.00. These 5f orbitals are found without spin–orbit coupling, which would mix them, so the real states are combinations of them.", "The electrons with a U may settle in several states, and this is the lowest that a search found in this cell. The orbitals with a U have less symmetry than the starting structure, and the atoms were free to follow.", "The band gap is indirect, from Γ to the zone-boundary point k = (0, 0.5, 1). Both edges of the gap belong to the majority spin. The least direct gap within one spin lies at the zone-boundary point k = (0.5, 0, 0.5). Here k is in the reciprocal axes of the conventional cell."]}, "run_times": {"relaxation_and_ground_state": ["The learned potential PET-OMat, first guess at the structure, which DFT may not use (18 atoms): 16 s on 4 vCPUs (Intel Xeon).", "r²SCAN+U single point, 8 runs (18 atoms, spin-polarised): from 48 s (16 k-points, light settings) to 2.4 min (3×3×3 k-mesh) on 4 vCPUs (Intel Xeon), summing to 14 min.", "r²SCAN+U single point, 6 runs (spin-polarised, light settings): from 29 s (18 atoms, 3×3×3 k-mesh) to 6.0 min (72 atoms, 16 k-points) on 16 vCPUs (Intel Xeon), summing to 14 min.", "r²SCAN+U search for the lowest filling of the orbitals, 3 runs (18 atoms, 9 k-points, spin-polarised, light settings): 65 s to 4.3 min each on 4 vCPUs (Intel Xeon), summing to 6.5 min.", "r²SCAN+U relaxation, 7 runs (spin-polarised): from 37 s (18 atoms, 3×3×3 k-mesh, 2 steps) to 13 min (36 atoms, 128 k-points, 2 steps) on 16 vCPUs, summing to 36 min.", "r²SCAN+U relaxation (72 atoms, 64 k-points, spin-polarised, 2 steps): 26 min on 32 vCPUs (Intel Xeon).", "r²SCAN+U single point with band energies, 3 runs (18 atoms, spin-polarised): from 29 s (16 k-points, bands at 13 k-points) to 3.8 min (256 k-points, bands at 40 k-points) on 16 vCPUs (Intel Xeon), summing to 6.5 min.", "r²SCAN+U+SOC single point with band energies, 2 runs (18 atoms, 16 k-points): 2.4 min (bands at 13 k-points) and 6.4 min (with a search for the band edges over many further k-points) on 16 vCPUs (Intel Xeon).", "Together these used 32 vCPU-hours."]}}